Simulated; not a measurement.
{"formula": "Ti4MnPd", "space_group": "P4/mmm", "property": "optical response and colour of a metal", "method": {"name": "r²SCAN", "program": "dft", "known_error": "In our tests on 21 metals, its reflectance near 633 nm missed the measured one by 4 percentage points in the median, but by 19 to 28 in copper, TiN and AuAl₂, and in an earlier test by 38 in VN."}, "notes": ["The spectrum is that of independent particles, without local fields or spin–orbit coupling. The free electrons' damping isn't calculated, but taken as 0.1 eV. The transitions between bands are smeared by 0.1 eV, and their lifetimes, which would smooth peaks and dips, are left out.", "A reflectance is a flat surface's at normal incidence, and the colour is that of its mirror reflection in daylight. They and ε are means over polarisations. The film is free-standing and has that mean ε, and the sunlight is AM1.5G. The sphere is far smaller than the wavelength, and a value for a range is a mean over photon energy. The dip is the lowest clear local minimum from 390 to 750 nm, and its place is only rough.", "These are the figures of the magnetic order that is given, and can change much with that order. The plasma energy and colour can be far off if the moments are false.", "The lowest plasmon is taken as the first energy at which ε₁ rises through zero with an ε₂ under 2, or under 5 if that zero is sharp. The strongest peak of energy loss can lie far higher. Over 8 eV ε₁ often grazes zero, so the plasmon can be many eV wide, and another zero could have counted. Its energy hasn't been tested against measurement.", "The remaining notes are on the crystal's structure and ground state.", "r²SCAN can give a metal moments that are too large, or that the real one lacks, and can choose the wrong order."], "values": {"unscreened_plasma_energy_of_free_electrons_eV": 3.67, "least_unscreened_plasma_energy_over_polarisations_eV": 1.84, "polarisation_of_plasmon_and_onset": "across c", "lowest_plasmon_eV": 9.61, "interband_onset_eV": null, "reflectance_percent": {"450 nm": 50, "550 nm": 55, "633 nm": 57, "650 nm": 58}, "permittivity_at_633_nm": {"ε1": -3.6, "ε2": 20}, "dip_in_reflectance": {"wavelength_nm": 400, "reflectance_percent": 48}, "interband_ε2": {"0.5 eV": 78, "0.75 eV": 57, "1 eV": 43, "1.25 eV": 36, "1.5 eV": 30, "2 eV": 20, "3 eV": 14, "5 eV": 10}, "plasmonic_quality_−ε1/ε2_at_633_nm": 0.18, "colour_CIELAB": {"L*": 79, "a*": 0, "b*": 5, "C*": 5}, "sunlight_absorbed_by_an_opaque_piece_percent": 39, "daylight_through_a_10_nm_film_percent": 24, "width_of_hyperbolic_range_eV": 0.0, "absorption_of_a_small_sphere_in_water_um2_per_um3": {"400 to 700 nm": 15, "700 to 1350 nm": 4.5}, "mean_interband_ε2_from_800_to_2500_nm": 46}, "structure": {"cell": {"a": 3.124, "c": 9.611}, "sites": [["Ti", "2g", 0, 0, 0.3321], ["Ti", "2h", 0.5, 0.5, 0.1542], ["Mn", "1a", 0, 0, 0], ["Pd", "1d", 0.5, 0.5, 0.5]], "relaxed_in": "r²SCAN", "starting_structure": "a calculated one from the Alexandria database"}, "ground_state": {"method": "r²SCAN", "program": "dft", "energy_above_hull_meV_per_atom": 45, "magnetic_order": "antiferromagnetic"}, "notes_on_the_results": {"notes": ["The free electrons' plasma energy is 3.67 eV (4.3 across c and 1.8 along c). The plasmon is given for light polarised across c, where the crystal conducts best. That polarisation's ε₁ first rises through zero at 3.27 eV, but with an ε₂ of 13 that is too damped to count as a plasmon. The lowest zero that is sharp, or has little loss, is the plasmon at 9.61 eV.", "For light polarised across c, the ε₂ of the transitions between bands is already over 1 at 0.3 eV, the lowest energy that is looked at, so no onset is given. A clear window, in which it stays under 1 just above the plasmon, is looked for only where the plasmon lies under 5 eV.", "At 633 nm, by axis, ε is −5.9 + 21i across c and 1.0 + 18i along c. Depending on the polarisation, it reflects 60% across c and 51% along c, a contrast of 10 points by the unrounded values.", "The absorption of a small sphere of it in water has no strong, clear peak between 0.5 and 5 eV, but rises to 49 μm² per μm³ by 5 eV. The sphere's plasmon needs ε₁ near −3.5 and a small ε₂.", "From 1.81 eV to 3.26 eV, ε₁ is negative for one polarisation and positive for another, and that is the widest of several such stretches. But to count as hyperbolic it has to be larger in size than ε₂ in both, and no such range is 0.05 eV wide. Within that stretch it comes nearest at 2.32 eV, where ε is −5.7 + 17i across c and 3.8 + 17i along c."]}, "run_times": {"this_property": ["r²SCAN single point with independent-particle optics (12 atoms, 512 k-points, 128-point k-mesh for the optics, 204 bands, k·p interpolation between the k-points, spin-polarised): 99 s on 16 vCPUs (AMD EPYC)."]}}